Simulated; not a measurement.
{"formula": "MgHgO2", "space_group": "R-3m", "property": "electric field gradients and quadrupole couplings", "method": {"name": "r²SCAN", "program": "dft", "known_error": "These runs use's own PAW data, which differ from the ground state's."}, "notes": ["The gradients are for atoms at rest. Vzz is the tensor's principal value of largest size. A coupling is the size of eQVzz/h, for the isotope's tabulated quadrupole moment Q (Stone, IAEA, INDC(NDS)-0833, 2021).", "Spin–orbit coupling is left out, which can move the gradients at and beside Hg. In our tests it moved some heavy elements' by next to nothing, and Bi's in Bi₂Se₃ by over half.", "We haven't compared a gradient at Hg with measurement, so the known error doesn't cover it.", "The remaining notes are on the crystal's structure and ground state.", "The gap in r²SCAN is typically 20 to 30% too narrow, by our tests.", "With spin–orbit coupling a gap in r²SCAN is usually too narrow, so it needn't be nearer the real one than the gap without."], "values": {"sites": {"Mg": {"Vzz_1e21_V_per_m2": 0.96, "asymmetry": 0.0, "isotope": "25Mg", "quadrupole_coupling_size_MHz": 4.64, "highest_NQR_line_MHz": 1.39}, "Hg": {"Vzz_1e21_V_per_m2": -78.7, "asymmetry": 0.0, "Vzz_axis": "along c (towards a neighbouring O)", "isotope": "201Hg", "quadrupole_coupling_size_MHz": 737, "highest_NQR_line_MHz": 368}, "O": {"Vzz_1e21_V_per_m2": 13.6, "asymmetry": 0.0, "isotope": "17O", "quadrupole_coupling_size_MHz": 8.39, "highest_NQR_line_MHz": 2.52}}}, "structure": {"cell": {"a": 3.199, "c": 18.041}, "sites": [["Mg", "3a", 0, 0, 0], ["Hg", "3b", 0, 0, 0.5], ["O", "6c", 0, 0, 0.3905]], "relaxed_in": "r²SCAN", "starting_structure": "a calculated one, made by putting other elements into a structure from the Materials Project or the Crystallography Open Database and relaxing it with the learned potential PET-OMat"}, "ground_state": {"method": "r²SCAN", "program": "dft", "energy_above_hull_meV_per_atom": 0, "magnetic_order": "none"}, "run_times": {"this_property": ["r²SCAN single point with electric field gradients (4 atoms, 722 k-points): 6 s on 4 vCPUs (Intel Xeon)."]}}